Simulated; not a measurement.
{"formula": "ScZrAgIn", "space_group": "F-43m", "property": "plasma frequency and Fermi velocity", "method": {"name": "r²SCAN", "program": "The DFT code and BoltzTraP2 26.3.1", "known_error": "In our tests on 28 metals, its plasma frequencies missed the measured ones by 13% in the median and were mostly too high, most of all in the magnets Fe and FeSn, at 1.7 and 2.6 times the measured."}, "notes": ["BoltzTraP2 interpolated the bands from 220 irreducible k-points. The sums over the Fermi surface are at 300 K, without spin–orbit coupling. The plasma frequency is Drude's, unscreened. All electrons are taken to have one mean free path λ, which isn't calculated. Correlations that make electrons heavier are left out.", "These are the figures of the magnetic order that is given, and can change much with that order.", "The remaining notes are on the crystal's structure and ground state.", "r²SCAN can give a metal moments that are too large, or that the real one lacks, and can choose the wrong order."], "values": {"plasma_frequency_eV": 2.57, "rms_fermi_velocity_1e5_m_per_s": 3.37, "resistivity_times_mean_free_path_1e-16_ohm_m2": 29.2, "spin_polarisation_of_current_percent": -63}, "structure": {"cell": {"a": 6.984}, "sites": [["Sc", "4a", 0, 0, 0], ["Zr", "4b", 0.5, 0.5, 0.5], ["Ag", "4c", 0.25, 0.25, 0.25], ["In", "4d", 0.75, 0.75, 0.75]], "relaxed_in": "r²SCAN", "starting_structure": "a calculated one from the Alexandria database"}, "ground_state": {"method": "r²SCAN", "program": "dft", "energy_above_hull_meV_per_atom": 85, "magnetic_order": "ferromagnetic"}, "notes_on_the_results": {"notes": ["The mean plasma frequency is 1.11 eV for the majority spin and 2.32 eV for the minority spin, which add in squares. In these sums the two spins have 0.28 and 0.19 states per eV and atom, with root-mean-square velocities of 1.89 and 4.75 × 10⁵ m/s. With one relaxation time, the current's spin polarisation is 63%, in favour of the minority spin."]}, "run_times": {"this_property": ["r²SCAN single point with band energies, 2 runs (4 atoms, 14×14×14 k-mesh, spin-polarised): 41 s (bands at 45 k-points) and 42 s (bands at 84 k-points) on 4 vCPUs (Intel Xeon).", "r²SCAN single point with band energies, 3 runs (4 atoms, 14×14×14 k-mesh, spin-polarised): from 12 s (bands at 220 k-points) to 36 s (bands at 320 k-points) on 16 vCPUs, summing to 74 s.", "BoltzTraP2, band interpolation and Boltzmann transport, 3 runs (4 atoms, 6 bands): from 7 s (45 irreducible k-points) to 9 s (220 irreducible k-points) on 4 vCPUs (AMD EPYC), summing to 25 s.", "Together these used 27 vCPU-minutes."]}}